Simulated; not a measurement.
{"formula": "Zr2NiAl3", "space_group": "R-3m", "property": "surface energy and work function", "of": {"face": "(0 0 0 1)", "terminations": ["3 Al, with Zr at 1.58 Å beneath it as cut", "Zr, with Ni at 0.50 Å beneath it as cut"]}, "method": {"name": "r²SCAN on a slab", "program": "dft", "known_error": "In our r²SCAN tests on four faces of Fe and Ni, work functions were 0.25 to 1.0 eV too low, and Fe's mean surface energy matched measurement; other magnets' are untested."}, "notes": ["The slab was started in the crystal's magnetic order, and no other was tried at the face.", "The surface stress is rough: in our test on one face of a metal, it went from 0.8 to 1.9 N/m with the mesh and the thickness.", "The moments are sizes, for each element's outermost atoms, however deep those lie. Each is within a sphere whose radius is about 0.4 of its atom's shortest bond, so a change in that bond at the face changes the value by that alone.", "The cut breaks 37.6 Zr–Al (2.99 to 3.07 Å), 12.5 Ni–Al (2.57 Å) and 4.2 Zr–Zr (3.16 Å) bonds per nm², for the two new faces together.", "The slab's two sides differ, so its energy and stress are their means, and any pair of numbers is in the order of the terminations.", "The slab is bare and stoichiometric. A learned potential (PET-OMat) chose its cut and starting positions, from which r²SCAN relaxed it, with its middle held. A reconstruction may have been missed, and no other thickness was tried."], "caution": "The crystal's structure or ground state is in some doubt; see the notes after the results.", "values": {"mean_surface_energy_J_per_m2": 2.06, "work_function_eV": [4.59, 3.52], "mean_tensile_surface_stress_averaged_over_directions_N_per_m": 1.0, "outer_atoms_move_out_from_slab_middle_A": [{"Al": -0.19}, {"Zr": -0.09}], "moment_within_spheres_of_topmost_atoms_μB": [{"Zr": 0.04, "Ni": 0.04}, {"Zr": 0.61, "Ni": 0.14}], "their_moment_within_spheres_in_the_crystal_μB": [{"Zr": 0.37, "Ni": 0.43}, {"Zr": 0.37, "Ni": 0.43}]}, "structure": {"cell": {"a": 5.257, "c": 12.473}, "sites": [["Zr", "6c", 0, 0, 0.3734], ["Ni", "3a", 0, 0, 0], ["Al", "9d", 0.5, 0, 0.5]], "relaxed_in": "r²SCAN", "starting_structure": "a calculated one from the Materials Project", "slab": {"atoms": 24, "thickness_A": 16.6, "surface_cell": {"a": 5.26, "b": 5.26, "gamma": 120.0}}}, "ground_state": {"method": "r²SCAN", "program": "dft", "energy_above_hull_meV_per_atom": 8, "magnetic_order": "antiferromagnetic"}, "notes_on_the_results": {"notes": ["The remaining notes are on the crystal's structure and ground state.", "DFT often gives a metal weak moments that the real one lacks, so this one's may not be real."]}, "run_times": {"this_property": ["The learned potential PET-OMat, first guess at the structure, which DFT may not use (12 atoms): 9 s on 4 vCPUs (Intel Xeon).", "The learned potential PET-OMat, screening and relaxations of candidate slabs, 4 runs (at most 96 atoms): from 40 s (1 face) to 2.2 min (12 faces) on 16 vCPUs (Intel Xeon), summing to 4.5 min.", "r²SCAN relaxation in a fixed cell, 5 runs (spin-polarised, cell with vacuum): from 30 s (24 atoms, 49 k-points, 5 steps) to 3.6 min (72 atoms, 16 k-points, 5 steps) on 16 vCPUs, summing to 8.5 min.", "r²SCAN single point, 9 runs (spin-polarised): from 21 s (12 atoms, 968 k-points) to 9.2 min (72 atoms, 36 k-points, cell with vacuum) on 16 vCPUs, summing to 21 min.", "Together these used 9.1 vCPU-hours.", "These runs were for 5 cuts of its faces together."]}}